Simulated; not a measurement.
{"formula": "LaGaF6", "space_group": "Fm-3m", "property": "elastic stiffness", "method": {"name": "r²SCAN, from the stresses under strains of about 1% with the atoms relaxed, at 0 K", "program": "dft", "known_error": "In our tests of r²SCAN on semiconductors and insulators without moments, the bulk modulus was typically 6% from the measured one (167 crystals), and the shear modulus 4%, mostly too high (57)."}, "notes": ["The constants are the independent ones, in Voigt's notation.", "The first three moduli are a polycrystal's, as Hill's means of Reuss's and Voigt's bounds, and they give the sound speeds and the Debye temperature. The hydrostatic bulk modulus is a single crystal's, in the limit of zero pressure. The minimum conductivity is Cahill's estimate of what vibrations alone would carry in the same solid fully disordered, at high temperature, and isn't the crystal's.", "An elastically stable crystal can still have unstable vibrations.", "The remaining notes are on the crystal's structure and ground state.", "The gap of a halide in r²SCAN is typically 25 to 35% too narrow, by our tests."], "caution": "Some of these results are doubtful; see the notes after them.", "structure": {"cell": {"a": 8.439}, "sites": [["La", "4a", 0, 0, 0], ["Ga", "4b", 0.5, 0.5, 0.5], ["F", "24e", 0.2761, 0, 0]], "relaxed_in": "r²SCAN", "starting_structure": "a calculated one from the Alexandria database"}, "values": {"bulk_modulus_GPa": 84.7, "shear_modulus_GPa": 30.5, "young_modulus_GPa": 81.7, "poisson_ratio": 0.34, "elastically_stable": true, "elastic_constants_GPa": {"C11": 209, "C12": 22.7, "C44": 11.1}, "density_g_per_cm3": 3.57, "hydrostatic_bulk_modulus_GPa": 84.7, "bulk_modulus_bounds_GPa": [84.7, 84.7], "shear_modulus_bounds_GPa": [17.2, 43.8], "universal_anisotropy_index": 7.7, "bulk_over_shear_modulus": 2.78, "young_moduli_along_x_y_z_GPa": [204, 204, 204], "linear_compressibilities_along_x_y_z_per_TPa": [3.94, 3.94, 3.94], "longitudinal_sound_speed_km_per_s": 5.93, "transverse_sound_speed_km_per_s": 2.93, "mean_sound_speed_km_per_s": 3.28, "debye_temperature_K": 368, "minimum_lattice_thermal_conductivity_W_per_m_K": 0.93}, "ground_state": {"method": "r²SCAN", "program": "dft", "energy_above_hull_meV_per_atom": 82, "magnetic_order": "none"}, "notes_on_the_results": {"notes": ["The crystal is so anisotropic that its polycrystal's shear modulus, and what follows from that, is only a rough guide."]}, "run_times": {"this_property": ["r²SCAN relaxation in a fixed cell for the elastic constants, 2 runs (8 atoms, 5×5×5 k-mesh, 3 steps): 12 to 13 s each on 4 vCPUs (AMD EPYC)."]}}